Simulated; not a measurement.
{"formula": "Ba2RhAuAs2", "space_group": "P-6m2", "property": "relaxed structure and formation energy", "method": {"name": "r²SCAN+rVV10", "program": "dft"}, "notes": ["A learned potential took the relaxation's first steps, and DFT finished it. No distortion of lower symmetry was looked for, except any that an order of spins or orbitals brings, so the crystal may be unstable against one.", "The values with spin–orbit coupling rest on a further run, with no atom moved and the spins started along c. All the others leave it out.", "The hull is built from a list of measured and predicted phases of these elements, in the same method. Most of those were relaxed by a learned potential and then loosely by DFT, which in a few left the potential's cell as it was.", "In our tests the cohesive energies of 22 transition metals missed by 0.4 eV per atom on average, and a compound carries its elements' errors in proportion.", "The states at the Fermi level are averaged over about 0.1 eV.", "A label such as As1 counts that element's sites, in the structure's order.", "The formation energy is relative to bcc Ba, fcc Rh, fcc Au and grey As.", "Our list of phases has no other structure of this formula, so none was compared.", "The magnetic orders were compared without spin–orbit coupling, which is strong on Rh, and can change which is lowest."], "caution": "Some of these results are doubtful; see the notes after them.", "structure": {"cell": {"a": 4.367, "c": 9.465}, "sites": [["Ba", "2g", 0, 0, 0.2419], ["Rh", "1c", "1/3", "2/3", 0], ["Au", "1f", "2/3", "1/3", 0.5], ["As", "1d", "1/3", "2/3", 0.5], ["As", "1e", "2/3", "1/3", 0]], "relaxed_in": "r²SCAN+rVV10", "before_relaxation": {"source": "a calculated one from the Open Quantum Materials Database", "space_group": "P-6m2", "cell": {"a": 4.418, "c": 9.588}, "sites": [["Ba", "2g", 0, 0, 0.2411], ["Rh", "1c", "1/3", "2/3", 0], ["Au", "1f", "2/3", "1/3", 0.5], ["As", "1d", "1/3", "2/3", 0.5], ["As", "1e", "2/3", "1/3", 0]]}}, "values": {"formation_energy_eV_per_atom": -0.959, "energy_above_hull_meV_per_atom": 93, "cohesive_energy_eV_per_atom": 4.33, "band_gap_eV": 0.0, "states_at_fermi_level_per_eV_per_atom": 0.44, "unenhanced_sommerfeld_coefficient_mJ_per_K2_per_mol_of_atoms": 1.04, "density_g_per_cm3": 7.69, "volume_Å3_per_atom": 26.05, "magnetic_order": "antiferromagnetic", "kind_of_order_is_decided_in_this_method": false, "net_moment_μB_per_formula_unit": 0.0, "formation_energy_with_spin_orbit_eV_per_atom": -0.963, "band_gap_with_spin_orbit_eV": 0.0, "states_at_fermi_level_with_spin_orbit_per_eV_per_atom": 0.48, "dimensions_of_bonding": 3, "is_polar": false, "nearest_neighbours_Å": {"Au–As": 2.52, "Rh–As": 2.52, "Ba–Rh": 3.41}, "neighbours": {"Ba": "3 Rh at 3.41 Å, 6 As (3 at 3.41 and 3 at 3.51 Å) and 3 Au at 3.51 Å [BaAs₆ octahedron, angles 77 to 102°]", "Rh": "3 As at 2.52 Å and 6 Ba at 3.41 Å [RhAs₃ trigonal plane]", "Au": "3 As at 2.52 Å and 6 Ba at 3.51 Å [AuAs₃ trigonal plane]", "As1": "3 Au at 2.52 Å and 6 Ba at 3.51 Å [AsAu₃Ba₆ tricapped trigonal prism]", "As2": "3 Rh at 2.52 Å and 6 Ba at 3.41 Å [AsRh₃Ba₆ tricapped trigonal prism]"}, "lowest_mixture_of_other_formulas": [{"formula": "BaAuAs", "space_group": "P6_3/mmc", "share_of_atoms": 0.5, "formation_energy_eV_per_atom": -1.08, "structure_is_from": "the Materials Project"}, {"formula": "BaRhAs", "space_group": "P2_13", "share_of_atoms": 0.5, "formation_energy_eV_per_atom": -1.026, "structure_is_from": "OQMD"}], "energy_above_that_mixture_meV_per_atom": 93}, "notes_on_the_results": {"notes": ["Through its 6 As, Ba shares faces with 2 Ba, edges with 6 Ba, 3 Rh and 3 Au, and corners with 12 Ba (Ba–As–Ba 137 to 138°), 3 Rh and 3 Au. Through its 3 As, Rh shares edges with 6 Ba, and corners with 6 Ba and 6 Rh (Rh–As–Rh 120°). Through its 3 As, Au shares edges with 6 Ba, and corners with 6 Ba and 6 Au (Au–As–Au 120°).", "The magnetic order is undecided, since the lowest states are too close to rank with confidence. DFT often gives a metal weak moments that the real one lacks, so this one's may not be real."], "on_the_method": {"known_error": "On compounds with a large volume per atom in our tests, it missed measured formation enthalpies by 0.06 eV per atom and volumes by 1.7% on average. Its competing phases and elements may have used any of our builds. Put on one zero, their energies agreed within 0.13 meV per atom in nine of ten, but about one magnetic run in fifty ended in another state."}}, "run_times": {"relaxation_and_ground_state": ["The learned potential PET-MAD, first guess at the structure, which DFT may not use (6 atoms): 13 s on 4 vCPUs (AMD EPYC).", "r²SCAN+rVV10 single point, 9 runs (6 atoms): from 28 s (405 k-points, light settings) to 86 s (726 k-points, spin-polarised) on 4 vCPUs (Intel Xeon), summing to 8.3 min.", "r²SCAN+rVV10 single point, 6 runs (spin-polarised): from 11 s (12 atoms, 243 k-points, light settings) to 2.1 min (24 atoms, 200 k-points, light settings) on 16 vCPUs, summing to 4.5 min.", "r²SCAN+rVV10 relaxation, 2 runs (spin-polarised): 21 s (6 atoms, 324 k-points, 4 steps) and 29 s (12 atoms, 363 k-points, 5 steps) on 16 vCPUs.", "r²SCAN+rVV10 single point with band energies (12 atoms, 363 k-points, bands at 90 k-points, spin-polarised): 82 s on 16 vCPUs (Intel Xeon).", "r²SCAN+rVV10 single point with density of states (12 atoms, 98 k-points, 784-point k-mesh for the density of states, spin-polarised): 43 s on 16 vCPUs (Intel Xeon).", "r²SCAN+rVV10+SOC single point with density of states (12 atoms, 98 k-points, 784-point k-mesh for the density of states): 32 s on 16 vCPUs (AMD EPYC).", "Together these used 2.7 vCPU-hours."]}}